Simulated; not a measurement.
{"formula": "Sc3MgFe8", "space_group": "R3m", "property": "plasma frequency and Fermi velocity", "method": {"name": "r²SCAN", "program": "The DFT code and BoltzTraP2 26.3.1", "known_error": "In our tests on 28 metals, its plasma frequencies missed the measured ones by 13% in the median and were mostly too high, most of all in the magnets Fe and FeSn, at 1.7 and 2.6 times the measured."}, "notes": ["BoltzTraP2 interpolated the bands from 132 irreducible k-points. The sums over the Fermi surface are at 300 K, without spin–orbit coupling. The plasma frequency is Drude's, unscreened. All electrons are taken to have one mean free path λ, which isn't calculated. Correlations that make electrons heavier are left out.", "These are the figures of the magnetic order that is given, and can change much with that order.", "The remaining notes are on the crystal's structure and ground state.", "r²SCAN puts the magnetic metals Cr, Fe and Co too low in energy beside many of their compounds, so one that has been made can seem unstable, most of all where that element is among its competing phases.", "r²SCAN can give a metal moments that are too large, or that the real one lacks, and can choose the wrong order."], "structure": {"cell": {"a": 4.986, "c": 24.427}, "sites": [["Sc", "3a", 0, 0, 0], ["Sc", "3a", 0, 0, 0.1255], ["Sc", "3a", 0, 0, 0.5014], ["Mg", "3a", 0, 0, 0.626], ["Fe", "3a", 0, 0, 0.314], ["Fe", "3a", 0, 0, 0.813], ["Fe", "9b", 0.1656, 0.8344, 0.3964], ["Fe", "9b", 0.1666, 0.8334, 0.8962]], "relaxed_in": "r²SCAN", "starting_structure": "a guess, made by putting other elements into a known structure and scaling its cell"}, "values": {"plasma_frequency_eV": 3.14, "rms_fermi_velocity_1e5_m_per_s": 3.36, "resistivity_times_mean_free_path_1e-16_ohm_m2": 21.3, "lowest_plasma_frequency_eV": 3.12, "highest_plasma_frequency_eV": 3.16, "resistivity_times_mean_free_path_along_best_axis_1e-16_ohm_m2": 20.3, "resistivity_times_mean_free_path_along_worst_axis_1e-16_ohm_m2": 21.8, "spin_polarisation_of_current_percent": 63}, "ground_state": {"method": "r²SCAN", "program": "dft", "energy_above_hull_meV_per_atom": 39, "magnetic_order": "ferrimagnetic"}, "notes_on_the_results": {"notes": ["The plasma frequency is 3.16 eV in the ab plane and 3.12 along c, with a root mean square of 3.14.", "The resistivity times λ is 21.8 × 10⁻¹⁶ Ω m² in the ab plane and 20.3 along c, with a harmonic mean of 21.3.", "The mean plasma frequency is 2.84 eV for the majority spin and 1.35 eV for the minority spin, which add in squares. In these sums the two spins have 0.14 and 0.35 states per eV and atom, with root-mean-square velocities of 5.62 and 1.72 × 10⁵ m/s. With one relaxation time, the current's spin polarisation is 63%, in favour of the majority spin."]}, "run_times": {"this_property": ["r²SCAN single point with band energies, 3 runs (12 atoms, 512 k-points, spin-polarised): from 36 s (bands at 58 k-points) to 71 s (bands at 320 k-points) on 16 vCPUs (AMD EPYC), summing to 2.5 min.", "BoltzTraP2, band interpolation and Boltzmann transport, 2 runs (12 atoms, 19 bands): 8 s (58 irreducible k-points) and 9 s (132 irreducible k-points) on 4 vCPUs (Intel Xeon).", "Together these used 41 vCPU-minutes."]}}